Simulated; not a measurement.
{"formula": "Y3AuZn3", "space_group": "Imm2", "property": "Bader charges", "method": {"name": "r²SCAN, with Bader's analysis of the density", "program": "our DFT code", "known_error": "In our tests on over 100 crystals, our DFT code's and VASP's mean charges of an element differed by 0.01 e in the median, and by about 0.3 e at most, in perchlorates, where our DFT code's match a calculation with all the electrons."}, "notes": ["Sites are numbered by element in the order of the structure's list, and are given only where an element's atoms differ by 0.05 e or more.", "A Bader charge is not an oxidation state: in a salt it's usually smaller, and in an alloy it also counts how the atoms share the space.", "Our own script averages the atoms' charges, and gives any maximum of the density on a bond between two like atoms of a non-metal or metalloid to those atoms.", "Electrons between the atoms, as in an electride, count as an atom's unless the density has a maximum there.", "The values leave out spin–orbit coupling."], "caution": "The crystal's structure or ground state is in some doubt; see the notes after the results.", "structure": {"cell": {"a": 3.702, "b": 4.389, "c": 19.272}, "sites": [["Y", "2a", 0, 0, 0], ["Y", "2a", 0, 0, 0.3807], ["Y", "2b", 0, 0.5, 0.1869], ["Au", "2b", 0, 0.5, 0.6246], ["Zn", "2a", 0, 0, 0.5455], ["Zn", "2a", 0, 0, 0.8273], ["Zn", "2b", 0, 0.5, 0.7581]], "relaxed_in": "r²SCAN", "starting_structure": "a calculated one from the Alexandria database"}, "values": {"mean_charges_e": {"Y": 1.55, "Au": -1.6, "Zn": -1.01}, "charges_of_unlike_sites_e": {"Y1": 1.46, "Y2": 1.44, "Y3": 1.74, "Zn1": -1.06, "Zn2": -1.28, "Zn3": -0.7}, "mean_basin_volumes_Å3": {"Y": 18.0, "Au": 28.5, "Zn": 24.7}}, "ground_state": {"method": "r²SCAN", "program": "our DFT code", "energy_above_hull_meV_per_atom": 63, "magnetic_order": "ferromagnetic", "kind_of_order_is_decided_in_this_method": false}, "notes_on_the_results": {"notes": ["The remaining notes are on the crystal's structure and ground state.", "The magnetic order is undecided, since the lowest states are too close to rank with confidence. DFT often gives a metal weak moments that the real one lacks, so this one's may not be real."]}, "run_times": {"this_property": ["Our DFT code, r²SCAN single point with Bader charges, 2 runs (7 atoms, 560 k-points, spin-polarised): 26 to 94 s each on 16 vCPUs."]}}